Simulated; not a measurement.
{"material": "TiPt₈ on AlGaAs₂(001)", "family": "metallic compounds on III–V and II–VI semiconductors", "design": {"semiconductor": "AlGaAs2", "face": "(001)", "contact": "TiPt8"}, "name": "TiPt₈ on AlGaAs₂(001)", "semiconductor": "AlGaAs2", "semiconductor_face": "(001)", "contact": "TiPt8", "contact_structure": "relaxed from COD 1522696", "contact_space_group": "I4/mmm", "spin": "none, so any magnetic order is left out", "terminating_element": null, "segregated_element": null, "method": "Periodic cells of alternating semiconductor and contact, each with two interfaces and its own orientation of the contact, which takes the strain. The learned potential PET-MAD chose each cell's endings and arrangement. Our DFT code then relaxed all but the semiconductor's middle in r²SCAN (PAW, 480 eV). A barrier joins r²SCAN's Fermi level to the bulk's HSE06 band edges through the electrostatic potential in that middle, with spin–orbit coupling in the valence edge. It and the interface energy are means of the cell's two interfaces. The interface energy is against the bulk semiconductor and the strained contact, whose strain energy is the learned potential's, at the chemical potentials given, which are in the middle of any range that is left free, and against the pure element for any added atoms. That with no reservoir has each cell at the potentials that favour it least, of those that the two crystals allow with the difference between the two mixed elements held as given. A relaxation has settled once its forces are under 0.12 eV/Å and the next step promises under 0.03 eV, or once they are under 0.35 eV/Å and two steps have gained under 0.03 eV.", "check_against_measurements": {"summary": "This method failed its comparison with measurements on such contacts. Against 47 published barriers of cleanly laid contacts on III–V crystals, nearly all pure metals and two on an antimony-covered face, it was 0.30 eV off (root mean square), and 0.19 eV too low on average. The difference between two contacts on one crystal was 0.22 eV off, which is worse than the 0.17 eV of predicting none, though the difference between two semiconductors under one metal did beat that. These compounds, the ordered alloys and interface energies are unchecked. So these values are this method's, and aren't known to be a real contact's.", "properties": {}}, "notes": ["arsenic's chemical potential is against its layers as r²SCAN relaxed them, which lie much further apart than in grey arsenic", "every interface is clean and at 0 K; the search lets the outer 3 to 4 Å of each crystal mix, which for a reactive metal can take up most or all of the contact, as that may be only 11 Å thick", "the search is short and can miss the lowest arrangement, and the barriers have no image lowering or band bending", "the k-mesh is shifted to leave out the zone's centre, so states at a band's very edge aren't sampled; a negative barrier means that the Fermi level lies in the band, and its size is rough", "VASP supplied the band edges' small steps from the k-mesh to the true extrema, and the spin–orbit shift", "the two mixed elements' chemical potentials differ as the energies of formation of AlAs and GaAs do, or as nearly as the contact allows", "AlGaAs₂ is an ordered crystal, which stands for the alloy with equal parts", "a parent compound's calculated gap is 0.2 to 0.4 eV too narrow, so this crystal's is probably narrower than the real alloy's"], "caution": "Some of these results are doubtful; see the notes after them.", "electron_barrier_eV": 1.02, "hole_barrier_eV": 0.72, "hse06_band_gap_eV": 1.74, "interface_energy_J_per_m2": -0.28, "interface_energy_with_no_reservoir_J_per_m2": 0.33, "values_are": "means over the cells", "cells_without_a_result": 0, "barrier_standard_error_eV": 0.12, "barrier_standard_error_is": "from the difference between a cell's two interfaces", "chemical_potentials_against_the_elements_eV": {"Al": -0.79, "Ga": -0.45, "As": -0.45, "Ti": -2.2, "Pt": -0.28}, "cells": [{"contact_face": "(110)", "contact_strains_percent": [-3.2, -3.9], "area_angstrom2": 64.5, "formula": "Al23As32Ga16Pt61Ti6", "electron_barrier_eV": 1.14, "hole_barrier_eV": 0.6, "interface_energy_J_per_m2": -0.57, "rough_electron_barriers_at_the_semiconductors_upper_and_lower_faces_from_the_field_in_its_middle_eV": [1.5, 0.78], "depth_of_the_deepest_atom_whose_bonding_differs_from_the_bulks_angstrom": 4.1, "k_mesh": [4, 4, 1], "largest_force_eV_per_angstrom": 0.103, "relaxation_settled": true, "thickest_mixed_layer_angstrom": 6.3, "contact_atoms": 67, "contact_atoms_over_3.6_angstrom_from_the_semiconductors": 29, "structure_from_the_learned_potential": {"lattice_angstrom": [[8.029, 0.0, 0.0], [0.0, 8.029, 0.0], [1.169, 1.612, 39.183]], "species": ["Pt", "Pt", "Pt", "Pt", "Pt", "Pt", "Pt", "Pt", "Pt", "Al", "Al", "Al", "Al", "Al", "Pt", "Pt", "Pt", "Pt", "Pt", "As", "Pt", "As", "As", "As", "Ga", "Ga", "Ga", "Ga", "As", "As", "As", "As", "Al", "Al", "Al", "Al", "As", "As", "As", "As", "Ga", "Ga", "Ga", "Ga", "As", "As", "As", "As", "Al", "Al", "Al", "Al", "As", "As", "As", "As", "Ga", "Ga", "Ga", "Ga", "As", "As", "As", "As", "Al", "Al", "Al", "Al", "As", "As", "As", "As", "Ga", "Ga", "Ga", "Pt", "As", "As", "Pt", "As", "Ga", "Pt", "Pt", "Al", "Pt", "Pt", "Pt", "Al", "Al", "Pt", "Al", "Al", "Pt", "Pt", "Pt", "Pt", "Pt", "Pt", "Al", "Pt", "Pt", "As", "Ti", "Ti", "Ti", "Pt", "Pt", "Pt", "Pt", "Pt", "Pt", "Pt", "Pt", "Pt", "Pt", "Pt", "Pt", "Pt", "Pt", "Pt", "Pt", "Pt", "Pt", "Pt", "Pt", "Pt", "Pt", "Pt", "Pt", "Ti", "Ti", "Ti", "Pt", "Pt", "Pt", "Pt", "Pt", "Pt"], "cartesian_positions_angstrom": [[4.238, 7.078, -12.813], [6.891, 4.446, -12.74], [6.933, 7.11, -12.82], [1.566, 7.056, -12.83], [1.488, 1.659, -12.614], [1.531, 4.376, -12.759], [4.184, 1.696, -12.75], [6.894, 1.743, -12.752], [4.179, 4.416, -12.666], [2.786, 3.044, -11.056], [2.826, 0.202, -11.034], [5.491, 2.991, -11.075], [5.473, 5.851, -11.03], [0.136, 3.043, -10.938], [0.42, 5.825, -10.743], [5.704, 0.377, -10.643], [3.952, 4.442, -9.468], [6.689, 4.29, -9.248], [3.83, 7.066, -9.151], [6.994, 6.851, -9.079], [3.634, 1.79, -8.84], [1.917, 5.654, -8.865], [1.153, 2.07, -8.716], [6.117, 1.9, -8.711], [0.349, 4.012, -7.287], [-0.106, 0.291, -7.25], [4.099, 3.69, -7.103], [3.839, 0.195, -6.949], [5.956, 0.01, -5.681], [6.178, 4.006, -5.752], [1.828, -0.01, -5.642], [2.144, 4.021, -5.618], [6.022, 6.022, -4.256], [6.022, 2.007, -4.256], [2.007, 6.022, -4.256], [2.007, 2.007, -4.256], [0.0, 6.022, -2.844], [0.0, 2.007, -2.844], [4.015, 6.022, -2.844], [4.015, 2.007, -2.844], [0.0, 0.0, -1.422], [0.0, 4.015, -1.422], [4.015, 0.0, -1.422], [4.015, 4.015, -1.422], [6.022, 0.0, 0.0], [6.022, 4.015, 0.0], [2.007, 0.0, 0.0], [2.007, 4.015, 0.0], [6.022, 6.022, 1.411], [6.022, 2.007, 1.411], [2.007, 6.022, 1.411], [2.007, 2.007, 1.411], [0.0, 6.022, 2.822], [0.0, 2.007, 2.822], [4.015, 6.022, 2.822], [4.015, 2.007, 2.822], [0.0, 0.0, 4.245], [0.0, 4.015, 4.245], [4.015, 0.0, 4.245], [4.015, 4.015, 4.245], [6.034, -0.014, 5.725], [6.014, 3.993, 5.682], [2.007, 0.014, 5.632], [2.008, 4.023, 5.635], [2.027, 6.042, 7.02], [1.96, 2.017, 7.034], [6.059, 5.971, 7.139], [6.026, 2.017, 7.159], [3.991, 6.11, 8.465], [3.922, 2.097, 8.499], [0.096, 5.803, 8.5], [0.04, 1.99, 8.519], [0.14, 7.859, 9.83], [3.444, 4.121, 9.865], [3.625, 0.106, 9.884], [0.739, 3.908, 10.04], [5.982, 0.445, 11.09], [6.864, 5.019, 11.657], [1.801, 7.908, 11.679], [1.15, 2.273, 11.791], [1.937, 5.32, 11.801], [6.702, 2.668, 12.18], [4.48, 4.561, 12.231], [4.088, 7.125, 12.321], [0.161, 6.046, 13.509], [5.925, 0.276, 13.578], [2.348, 3.319, 13.652], [0.377, 0.562, 13.894], [4.829, 2.559, 13.839], [2.976, 0.684, 14.059], [5.678, 5.904, 14.224], [7.877, 3.551, 14.305], [3.02, 5.916, 14.297], [6.474, 1.926, 15.789], [1.143, 1.907, 15.926], [7.361, 7.276, 15.928], [4.521, 7.703, 16.071], [6.522, 4.628, 16.133], [1.862, 7.408, 16.1], [3.808, 2.369, 16.128], [1.223, 4.852, 16.124], [4.02, 4.833, 16.314], [8.068, 6.004, 18.242], [2.603, 3.322, 18.29], [5.458, 0.733, 18.24], [8.054, 0.603, 18.149], [2.712, 5.96, 18.176], [5.303, 3.304, 18.213], [5.473, 6.16, 18.158], [8.07, 3.36, 18.129], [2.795, 0.694, 18.112], [6.759, 7.392, 20.179], [1.348, 4.666, 20.188], [4.054, 2.007, 20.184], [6.721, 4.719, 20.206], [1.392, 1.997, 20.201], [4.088, 7.378, 20.215], [1.388, 7.326, 20.219], [4.024, 4.667, 20.266], [6.726, 2.021, 20.256], [2.742, 0.686, 22.296], [5.417, 6.054, 22.313], [8.086, 3.377, 22.328], [5.386, 3.359, 22.343], [8.071, 0.671, 22.313], [2.717, 6.012, 22.33], [8.079, 6.037, 22.349], [2.718, 3.35, 22.353], [5.406, 0.687, 22.347], [1.367, 4.702, 24.331], [4.055, 1.996, 24.284], [6.761, 7.394, 24.321], [1.345, 7.325, 24.337], [3.986, 4.609, 24.389], [6.694, 1.994, 24.341], [6.769, 4.785, 24.369], [1.449, 2.087, 24.354], [4.134, 7.393, 24.349]]}, "structure_relaxed_in_r2scan": {"lattice_angstrom": [[8.029, 0.0, 0.0], [0.0, 8.029, 0.0], [1.147, 1.605, 39.275]], "species": ["Pt", "Pt", "Pt", "Pt", "Pt", "Pt", "Pt", "Pt", "Pt", "Al", "Al", "Al", "Al", "Al", "Pt", "Pt", "Pt", "Pt", "Pt", "As", "Pt", "As", "As", "As", "Ga", "Ga", "Ga", "Ga", "As", "As", "As", "As", "Al", "Al", "Al", "Al", "As", "As", "As", "As", "Ga", "Ga", "Ga", "Ga", "As", "As", "As", "As", "Al", "Al", "Al", "Al", "As", "As", "As", "As", "Ga", "Ga", "Ga", "Ga", "As", "As", "As", "As", "Al", "Al", "Al", "Al", "As", "As", "As", "As", "Ga", "Ga", "Ga", "Pt", "As", "As", "Pt", "As", "Ga", "Pt", "Pt", "Al", "Pt", "Pt", "Pt", "Al", "Al", "Pt", "Al", "Al", "Pt", "Pt", "Pt", "Pt", "Pt", "Pt", "Al", "Pt", "Pt", "As", "Ti", "Ti", "Ti", "Pt", "Pt", "Pt", "Pt", "Pt", "Pt", "Pt", "Pt", "Pt", "Pt", "Pt", "Pt", "Pt", "Pt", "Pt", "Pt", "Pt", "Pt", "Pt", "Pt", "Pt", "Pt", "Pt", "Pt", "Ti", "Ti", "Ti", "Pt", "Pt", "Pt", "Pt", "Pt", "Pt"], "cartesian_positions_angstrom": [[4.26, 7.079, -12.856], [6.888, 4.463, -12.784], [6.959, 7.128, -12.832], [1.586, 7.063, -12.914], [1.48, 1.662, -12.622], [1.537, 4.378, -12.797], [4.182, 1.695, -12.795], [6.888, 1.752, -12.799], [4.178, 4.423, -12.674], [2.792, 3.028, -11.077], [2.838, 0.198, -11.064], [5.495, 2.988, -11.103], [5.467, 5.846, -11.03], [0.128, 3.081, -10.991], [0.444, 5.832, -10.786], [5.685, 0.368, -10.65], [3.958, 4.451, -9.482], [6.707, 4.258, -9.262], [3.816, 7.048, -9.16], [7.048, 6.848, -9.112], [3.573, 1.789, -8.902], [1.898, 5.632, -8.866], [1.074, 2.106, -8.738], [6.067, 1.906, -8.718], [0.335, 4.027, -7.22], [-0.108, 0.27, -7.246], [4.106, 3.662, -7.125], [3.828, 0.206, -6.984], [5.952, 0.011, -5.698], [6.169, 4.016, -5.753], [1.829, -0.006, -5.652], [2.16, 4.015, -5.615], [6.022, 6.022, -4.256], [6.022, 2.007, -4.256], [2.007, 6.022, -4.256], [2.007, 2.007, -4.256], [0.0, 6.022, -2.844], [0.0, 2.007, -2.844], [4.015, 6.022, -2.844], [4.015, 2.007, -2.844], [0.0, 0.0, -1.422], [0.0, 4.015, -1.422], [4.015, 0.0, -1.422], [4.015, 4.015, -1.422], [6.022, 0.0, 0.0], [6.022, 4.015, 0.0], [2.007, 0.0, 0.0], [2.007, 4.015, 0.0], [6.022, 6.022, 1.411], [6.022, 2.007, 1.411], [2.007, 6.022, 1.411], [2.007, 2.007, 1.411], [0.0, 6.022, 2.822], [0.0, 2.007, 2.822], [4.015, 6.022, 2.822], [4.015, 2.007, 2.822], [0.0, 0.0, 4.245], [0.0, 4.015, 4.245], [4.015, 0.0, 4.245], [4.015, 4.015, 4.245], [6.033, -0.009, 5.714], [6.015, 4.0, 5.667], [2.014, 0.028, 5.632], [2.013, 4.031, 5.627], [2.035, 6.047, 7.018], [1.97, 2.035, 7.042], [6.083, 5.976, 7.126], [6.032, 2.025, 7.141], [4.021, 6.121, 8.457], [3.95, 2.112, 8.518], [0.109, 5.847, 8.499], [0.035, 2.011, 8.501], [0.148, 7.906, 9.833], [3.44, 4.156, 9.836], [3.655, 0.103, 9.885], [0.83, 3.929, 9.985], [6.006, 0.465, 11.114], [6.88, 5.028, 11.62], [1.83, 7.941, 11.659], [1.148, 2.266, 11.721], [1.99, 5.358, 11.744], [6.712, 2.695, 12.186], [4.501, 4.578, 12.263], [4.085, 7.145, 12.344], [0.264, 5.908, 13.503], [5.911, 0.313, 13.606], [2.31, 3.317, 13.616], [0.39, 0.464, 13.84], [4.802, 2.574, 13.825], [2.962, 0.694, 14.057], [5.72, 5.941, 14.227], [7.851, 3.467, 14.306], [2.994, 5.898, 14.317], [6.42, 1.912, 15.839], [1.103, 1.841, 15.913], [7.358, 7.253, 15.872], [4.5, 7.716, 16.048], [6.532, 4.612, 16.123], [1.858, 7.377, 16.104], [3.769, 2.374, 16.123], [1.225, 4.779, 16.153], [4.009, 4.841, 16.307], [8.054, 6.003, 18.227], [2.616, 3.329, 18.319], [5.394, 0.72, 18.25], [7.994, 0.6, 18.109], [2.701, 5.969, 18.174], [5.318, 3.3, 18.201], [5.462, 6.168, 18.126], [8.085, 3.346, 18.143], [2.752, 0.707, 18.104], [6.736, 7.399, 20.165], [1.334, 4.674, 20.197], [4.05, 2.003, 20.191], [6.702, 4.727, 20.222], [1.383, 1.994, 20.221], [4.059, 7.371, 20.24], [1.371, 7.335, 20.217], [4.014, 4.669, 20.283], [6.732, 2.034, 20.26], [2.724, 0.674, 22.325], [5.403, 6.055, 22.33], [8.069, 3.373, 22.353], [5.376, 3.364, 22.37], [8.061, 0.67, 22.332], [2.708, 6.013, 22.381], [8.066, 6.031, 22.383], [2.703, 3.349, 22.392], [5.391, 0.692, 22.37], [1.352, 4.695, 24.375], [4.04, 1.992, 24.323], [6.749, 7.392, 24.341], [1.327, 7.327, 24.395], [3.976, 4.603, 24.452], [6.686, 1.993, 24.388], [6.748, 4.789, 24.424], [1.431, 2.098, 24.407], [4.134, 7.373, 24.4]]}}, {"contact_face": "(100)", "contact_strains_percent": [2.7, -3.9], "area_angstrom2": 64.5, "formula": "Al22As32Ga17Pt48Ti5", "electron_barrier_eV": 0.93, "hole_barrier_eV": 0.81, "interface_energy_J_per_m2": -0.25, "k_mesh": [4, 4, 1], "largest_force_eV_per_angstrom": 0.107, "relaxation_settled": true, "thickest_mixed_layer_angstrom": 2.5, "contact_atoms": 53, "contact_atoms_over_3.6_angstrom_from_the_semiconductors": 25, "structure_from_the_learned_potential": {"lattice_angstrom": [[8.029, 0.0, 0.0], [0.0, 8.029, 0.0], [0.262, -2.363, 36.872]], "species": ["Pt", "Pt", "Pt", "Pt", "Pt", "Pt", "Pt", "Pt", "Pt", "Pt", "Pt", "Pt", "Al", "Al", "Al", "Ti", "Pt", "Pt", "Pt", "Pt", "Al", "Al", "As", "As", "As", "As", "Ga", "Ga", "Ga", "Ga", "As", "As", "As", "As", "Al", "Al", "Al", "Al", "As", "As", "As", "As", "Ga", "Ga", "Ga", "Ga", "As", "As", "As", "As", "Al", "Al", "Al", "Al", "As", "As", "As", "As", "Ga", "Ga", "Ga", "Ga", "As", "As", "As", "As", "Al", "Al", "Al", "Al", "As", "As", "As", "As", "Ga", "Ga", "Ga", "Ga", "As", "As", "As", "As", "Pt", "Pt", "Al", "Al", "Al", "Al", "Pt", "Pt", "Pt", "Pt", "Ga", "Al", "Pt", "Pt", "Pt", "Pt", "Pt", "Pt", "Pt", "Pt", "Pt", "Ti", "Ti", "Pt", "Pt", "Pt", "Pt", "Pt", "Pt", "Pt", "Pt", "Pt", "Pt", "Pt", "Pt", "Pt", "Ti", "Ti", "Pt", "Pt", "Pt", "Pt"], "cartesian_positions_angstrom": [[4.015, 8.039, -14.086], [8.027, 8.023, -14.063], [-0.002, 2.698, -14.028], [4.013, 2.698, -14.017], [4.014, 5.359, -13.938], [8.027, 5.349, -13.866], [2.005, 1.344, -12.72], [6.024, 1.344, -12.719], [6.021, 6.627, -12.368], [2.007, 6.627, -12.368], [6.012, 3.983, -12.109], [2.02, 3.984, -12.114], [8.03, 2.563, -11.423], [4.013, 2.579, -11.378], [4.016, 5.436, -11.379], [8.031, 5.436, -11.254], [4.014, 0.1, -11.218], [8.029, 0.082, -11.21], [1.999, 1.605, -9.873], [6.028, 1.604, -9.874], [2.028, 7.176, -9.867], [5.998, 7.175, -9.867], [4.013, 6.068, -8.646], [8.029, 6.061, -8.627], [4.015, 2.05, -8.486], [-0.001, 2.046, -8.48], [4.015, 4.088, -7.124], [8.029, 4.07, -7.102], [4.02, 0.04, -7.078], [0.005, 0.04, -7.069], [6.025, -0.013, -5.662], [6.018, 4.03, -5.688], [2.014, -0.013, -5.662], [2.014, 4.03, -5.688], [6.022, 6.022, -4.256], [6.022, 2.007, -4.256], [2.007, 6.022, -4.256], [2.007, 2.007, -4.256], [0.0, 6.022, -2.844], [0.0, 2.007, -2.844], [4.015, 6.022, -2.844], [4.015, 2.007, -2.844], [0.0, 0.0, -1.422], [0.0, 4.015, -1.422], [4.015, 0.0, -1.422], [4.015, 4.015, -1.422], [6.022, 0.0, 0.0], [6.022, 4.015, 0.0], [2.007, 0.0, 0.0], [2.007, 4.015, 0.0], [6.022, 6.022, 1.411], [6.022, 2.007, 1.411], [2.007, 6.022, 1.411], [2.007, 2.007, 1.411], [0.0, 6.022, 2.822], [0.0, 2.007, 2.822], [4.015, 6.022, 2.822], [4.015, 2.007, 2.822], [0.0, 0.0, 4.245], [0.0, 4.015, 4.245], [4.015, 0.0, 4.245], [4.015, 4.015, 4.245], [6.021, -0.032, 5.66], [6.02, 3.997, 5.678], [2.012, 0.017, 5.678], [2.008, 4.027, 5.688], [6.07, 1.966, 7.05], [6.004, 6.006, 7.085], [2.022, 2.02, 7.096], [1.983, 6.047, 7.09], [4.08, 2.066, 8.48], [7.998, 6.009, 8.501], [0.011, 1.952, 8.513], [3.991, 6.086, 8.534], [7.959, 3.98, 9.902], [3.998, 0.116, 9.909], [4.058, 4.074, 9.952], [7.97, 7.992, 9.972], [2.055, 3.372, 11.227], [6.039, 4.177, 11.467], [6.24, 0.401, 11.789], [1.406, 7.34, 11.888], [3.811, 7.685, 12.249], [0.371, 5.113, 12.375], [6.183, 6.27, 13.05], [2.231, 1.591, 13.176], [6.356, 2.473, 13.245], [2.528, 4.513, 13.372], [0.075, 0.199, 13.778], [0.404, 3.053, 14.368], [4.23, 5.84, 14.408], [4.209, 2.883, 14.418], [4.296, 0.323, 14.719], [0.285, 5.685, 14.788], [6.373, 7.004, 15.68], [6.261, 4.311, 15.731], [2.123, 7.061, 15.732], [6.361, 1.626, 15.733], [2.209, 1.652, 15.834], [2.291, 4.364, 15.905], [0.246, 0.366, 17.226], [4.295, 5.641, 17.245], [4.276, 0.368, 17.269], [0.245, 2.994, 17.217], [4.277, 2.975, 17.228], [0.241, 5.621, 17.314], [6.273, 4.298, 18.571], [2.275, 4.303, 18.621], [6.291, 1.677, 18.568], [2.255, 1.678, 18.602], [6.279, 7.01, 18.675], [2.268, 7.009, 18.69], [4.282, 2.985, 19.997], [0.25, 2.989, 20.007], [4.278, 5.684, 20.091], [0.255, 5.685, 20.124], [4.277, 0.3, 20.107], [0.255, 0.302, 20.095], [2.264, 7.009, 21.441], [6.286, 7.009, 21.448], [2.264, 1.624, 21.493], [6.281, 1.623, 21.492], [2.266, 4.346, 21.479], [6.282, 4.345, 21.468]]}, "structure_relaxed_in_r2scan": {"lattice_angstrom": [[8.029, 0.0, 0.0], [0.0, 8.029, 0.0], [0.284, -2.363, 36.841]], "species": ["Pt", "Pt", "Pt", "Pt", "Pt", "Pt", "Pt", "Pt", "Pt", "Pt", "Pt", "Pt", "Al", "Al", "Al", "Ti", "Pt", "Pt", "Pt", "Pt", "Al", "Al", "As", "As", "As", "As", "Ga", "Ga", "Ga", "Ga", "As", "As", "As", "As", "Al", "Al", "Al", "Al", "As", "As", "As", "As", "Ga", "Ga", "Ga", "Ga", "As", "As", "As", "As", "Al", "Al", "Al", "Al", "As", "As", "As", "As", "Ga", "Ga", "Ga", "Ga", "As", "As", "As", "As", "Al", "Al", "Al", "Al", "As", "As", "As", "As", "Ga", "Ga", "Ga", "Ga", "As", "As", "As", "As", "Pt", "Pt", "Al", "Al", "Al", "Al", "Pt", "Pt", "Pt", "Pt", "Ga", "Al", "Pt", "Pt", "Pt", "Pt", "Pt", "Pt", "Pt", "Pt", "Pt", "Ti", "Ti", "Pt", "Pt", "Pt", "Pt", "Pt", "Pt", "Pt", "Pt", "Pt", "Pt", "Pt", "Pt", "Pt", "Ti", "Ti", "Pt", "Pt", "Pt", "Pt"], "cartesian_positions_angstrom": [[4.016, 8.075, -14.108], [8.023, 8.046, -14.086], [-0.005, 2.707, -14.068], [4.014, 2.735, -14.002], [4.018, 5.401, -13.907], [8.032, 5.369, -13.831], [1.991, 1.355, -12.755], [6.042, 1.354, -12.752], [6.014, 6.644, -12.35], [2.019, 6.647, -12.349], [6.005, 3.995, -12.152], [2.026, 3.996, -12.156], [8.032, 2.584, -11.484], [4.013, 2.606, -11.41], [4.015, 5.419, -11.355], [8.032, 5.428, -11.244], [4.016, 0.141, -11.259], [8.032, 0.093, -11.233], [2.007, 1.579, -9.895], [6.025, 1.582, -9.897], [2.038, 7.157, -9.86], [5.992, 7.157, -9.863], [4.016, 6.076, -8.624], [8.029, 6.021, -8.638], [4.016, 2.045, -8.498], [0.001, 2.016, -8.504], [4.016, 4.085, -7.126], [8.029, 4.045, -7.113], [4.016, 0.043, -7.074], [0.0, 0.014, -7.093], [6.027, -0.012, -5.664], [6.019, 4.025, -5.688], [2.003, -0.012, -5.665], [2.011, 4.025, -5.689], [6.022, 6.022, -4.256], [6.022, 2.007, -4.256], [2.007, 6.022, -4.256], [2.007, 2.007, -4.256], [0.0, 6.022, -2.844], [0.0, 2.007, -2.844], [4.015, 6.022, -2.844], [4.015, 2.007, -2.844], [0.0, 0.0, -1.422], [0.0, 4.015, -1.422], [4.015, 0.0, -1.422], [4.015, 4.015, -1.422], [6.022, 0.0, 0.0], [6.022, 4.015, 0.0], [2.007, 0.0, 0.0], [2.007, 4.015, 0.0], [6.022, 6.022, 1.411], [6.022, 2.007, 1.411], [2.007, 6.022, 1.411], [2.007, 2.007, 1.411], [0.0, 6.022, 2.822], [0.0, 2.007, 2.822], [4.015, 6.022, 2.822], [4.015, 2.007, 2.822], [0.0, 0.0, 4.245], [0.0, 4.015, 4.245], [4.015, 0.0, 4.245], [4.015, 4.015, 4.245], [6.018, -0.034, 5.655], [6.019, 3.999, 5.673], [2.009, 0.006, 5.672], [2.004, 4.022, 5.688], [6.034, 1.966, 7.06], [5.993, 6.004, 7.1], [2.008, 2.005, 7.105], [1.99, 6.041, 7.112], [4.045, 2.045, 8.49], [7.996, 6.006, 8.517], [-0.018, 1.955, 8.513], [3.993, 6.078, 8.562], [7.933, 3.975, 9.926], [4.074, 0.106, 9.966], [4.043, 4.051, 9.96], [7.906, 8.001, 9.986], [2.042, 3.326, 11.216], [6.001, 4.065, 11.513], [6.02, 0.251, 11.643], [1.205, 7.324, 11.976], [3.548, 7.652, 12.3], [0.328, 5.06, 12.383], [6.199, 6.223, 13.01], [2.286, 1.675, 13.192], [6.38, 2.259, 13.217], [2.52, 4.508, 13.366], [0.254, 0.334, 13.97], [0.37, 3.1, 14.384], [4.258, 5.816, 14.401], [4.248, 2.922, 14.378], [4.303, 0.334, 14.712], [0.297, 5.703, 14.758], [6.4, 7.033, 15.645], [6.258, 4.342, 15.772], [2.168, 7.079, 15.704], [6.348, 1.673, 15.757], [2.246, 1.7, 15.844], [2.301, 4.384, 15.903], [0.27, 0.401, 17.175], [4.303, 5.674, 17.237], [4.292, 0.396, 17.247], [0.256, 3.037, 17.216], [4.298, 3.012, 17.226], [0.261, 5.666, 17.275], [6.288, 4.33, 18.56], [2.295, 4.326, 18.612], [6.315, 1.711, 18.562], [2.27, 1.706, 18.607], [6.295, 7.045, 18.633], [2.288, 7.035, 18.65], [4.306, 3.0, 19.999], [0.269, 3.017, 20.015], [4.298, 5.713, 20.072], [0.275, 5.722, 20.08], [4.304, 0.313, 20.073], [0.268, 0.325, 20.03], [2.28, 7.048, 21.378], [6.308, 7.045, 21.384], [2.29, 1.652, 21.473], [6.302, 1.655, 21.471], [2.282, 4.369, 21.457], [6.309, 4.368, 21.444]]}}, {"contact_face": "(110)", "contact_strains_percent": [2.7, 2.0], "area_angstrom2": 96.7, "formula": "Al32As48Ga24Pt97Ti12", "electron_barrier_eV": 1.0, "hole_barrier_eV": 0.74, "interface_energy_J_per_m2": -0.01, "rough_electron_barriers_at_the_semiconductors_upper_and_lower_faces_from_the_field_in_its_middle_eV": [1.06, 0.94], "depth_of_the_deepest_atom_whose_bonding_differs_from_the_bulks_angstrom": 4.2, "k_mesh": [4, 2, 1], "largest_force_eV_per_angstrom": 0.104, "relaxation_settled": true, "thickest_mixed_layer_angstrom": 0.5, "contact_atoms": 109, "contact_atoms_over_3.6_angstrom_from_the_semiconductors": 74, "structure_from_the_learned_potential": {"lattice_angstrom": [[8.029, 0.0, 0.0], [0.0, 12.044, 0.0], [-2.008, -2.019, 41.717]], "species": ["Ti", "Ti", "Pt", "Ti", "Pt", "Pt", "Pt", "Pt", "Pt", "Pt", "Pt", "Ti", "Pt", "Pt", "Pt", "Pt", "Pt", "Pt", "Pt", "Pt", "Pt", "Pt", "Pt", "Pt", "Al", "Al", "Al", "Al", "Al", "Al", "Al", "Pt", "As", "As", "As", "As", "As", "As", "Ga", "Ga", "Ga", "Ga", "Ga", "Ga", "As", "As", "As", "As", "As", "As", "Al", "Al", "Al", "Al", "Al", "Al", "As", "As", "As", "As", "As", "As", "Ga", "Ga", "Ga", "Ga", "Ga", "Ga", "As", "As", "As", "As", "As", "As", "Al", "Al", "Al", "Al", "Al", "Al", "As", "As", "As", "As", "As", "As", "Ga", "Ga", "Ga", "Ga", "Ga", "Ga", "As", "As", "As", "As", "As", "As", "Al", "Al", "Al", "Al", "Al", "Al", "As", "As", "As", "As", "As", "As", "Ga", "Ga", "Ga", "Ga", "Ga", "Ga", "As", "As", "As", "As", "As", "As", "Al", "Al", "Al", "Al", "Al", "Al", "Al", "Pt", "Pt", "Pt", "Pt", "Pt", "Pt", "Pt", "Pt", "Pt", "Pt", "Pt", "Pt", "Ti", "Ti", "Pt", "Pt", "Pt", "Pt", "Pt", "Pt", "Pt", "Pt", "Ti", "Ti", "Pt", "Pt", "Pt", "Pt", "Pt", "Pt", "Pt", "Pt", "Pt", "Pt", "Pt", "Pt", "Pt", "Pt", "Pt", "Pt", "Pt", "Pt", "Pt", "Pt", "Pt", "Pt", "Pt", "Pt", "Ti", "Ti", "Ti", "Ti", "Pt", "Pt", "Pt", "Pt", "Pt", "Pt", "Pt", "Pt", "Pt", "Pt", "Pt", "Pt", "Pt", "Pt", "Pt", "Pt", "Pt", "Pt", "Pt", "Pt", "Pt", "Pt", "Pt", "Pt", "Pt", "Pt", "Pt", "Pt", "Pt", "Pt", "Pt", "Pt"], "cartesian_positions_angstrom": [[6.029, 10.033, -13.751], [1.996, 10.033, -13.75], [4.014, 11.951, -13.732], [8.028, 4.003, -13.709], [1.976, 2.089, -13.697], [6.05, 2.09, -13.697], [6.023, 5.927, -13.687], [2.005, 5.927, -13.686], [4.013, 8.118, -13.692], [8.028, 8.106, -13.669], [8.028, 11.954, -13.654], [4.014, 4.021, -13.657], [4.014, 1.944, -11.861], [8.029, 6.032, -11.766], [4.012, 10.032, -11.772], [1.979, 11.99, -11.749], [6.05, 11.992, -11.746], [2.014, 8.025, -11.733], [6.012, 8.025, -11.733], [4.014, 6.083, -11.75], [8.03, 1.984, -11.707], [8.027, 9.998, -11.656], [6.053, 4.006, -11.615], [1.974, 4.005, -11.615], [4.013, 3.978, -10.283], [6.053, 6.088, -10.129], [1.975, 6.089, -10.13], [2.038, 9.989, -10.131], [5.99, 9.989, -10.131], [6.002, 1.918, -10.112], [2.026, 1.915, -10.112], [4.012, 0.097, -9.717], [8.03, 10.035, -8.65], [4.014, 6.023, -8.501], [0.001, 1.962, -8.625], [4.015, 9.818, -8.564], [-0.001, 6.045, -8.596], [4.014, 2.256, -8.423], [0.004, 4.001, -7.23], [0.001, 8.049, -7.198], [0.0, 12.02, -7.179], [4.015, 11.901, -7.12], [4.014, 7.962, -6.951], [4.018, 4.177, -6.845], [6.031, -0.003, -5.711], [6.107, 4.019, -5.647], [6.076, 8.027, -5.667], [2.001, -0.003, -5.712], [1.929, 4.019, -5.647], [1.955, 8.027, -5.666], [6.022, 10.037, -4.256], [6.022, 2.007, -4.256], [6.022, 6.022, -4.256], [2.007, 10.037, -4.256], [2.007, 2.007, -4.256], [2.007, 6.022, -4.256], [0.0, 10.037, -2.844], [0.0, 2.007, -2.844], [0.0, 6.022, -2.844], [4.015, 10.037, -2.844], [4.015, 2.007, -2.844], [4.015, 6.022, -2.844], [0.0, 0.0, -1.422], [8.029, 4.015, -1.422], [8.029, 8.029, -1.422], [4.015, 12.044, -1.422], [4.015, 4.015, -1.422], [4.015, 8.029, -1.422], [6.022, 0.0, 0.0], [6.022, 4.015, 0.0], [6.022, 8.029, 0.0], [2.007, 0.0, 0.0], [2.007, 4.015, 0.0], [2.007, 8.029, 0.0], [6.022, 10.037, 1.411], [6.022, 2.007, 1.411], [6.022, 6.022, 1.411], [2.007, 10.037, 1.411], [2.007, 2.007, 1.411], [2.007, 6.022, 1.411], [0.0, 10.037, 2.822], [0.0, 2.007, 2.822], [0.0, 6.022, 2.822], [4.015, 10.037, 2.822], [4.015, 2.007, 2.822], [4.015, 6.022, 2.822], [0.0, 0.0, 4.245], [8.029, 4.015, 4.245], [8.029, 8.029, 4.245], [4.015, 12.044, 4.245], [4.015, 4.015, 4.245], [4.015, 8.029, 4.245], [6.023, -0.011, 5.678], [6.023, 4.026, 5.672], [6.023, 8.018, 5.668], [2.007, -0.011, 5.677], [2.007, 4.026, 5.672], [2.007, 8.018, 5.667], [2.008, 2.014, 7.061], [6.018, 2.014, 7.061], [2.007, 10.013, 7.08], [6.021, 10.013, 7.08], [2.012, 6.027, 7.105], [6.014, 6.027, 7.105], [4.012, 2.038, 8.47], [8.028, 2.046, 8.476], [4.014, 9.967, 8.494], [8.029, 9.971, 8.508], [8.028, 6.038, 8.511], [4.013, 6.032, 8.536], [4.016, 12.029, 9.787], [8.029, 12.039, 9.796], [8.03, 4.044, 9.94], [4.015, 4.016, 9.953], [0.002, 7.994, 10.016], [4.016, 8.01, 10.023], [2.01, 12.035, 11.282], [6.019, 12.034, 11.284], [6.032, 4.004, 11.362], [1.997, 4.003, 11.364], [6.03, 7.998, 11.457], [2.002, 8.0, 11.458], [1.91, 2.024, 12.884], [6.122, 2.027, 12.884], [1.92, 10.039, 12.91], [6.112, 10.037, 12.911], [2.006, 5.948, 12.941], [6.024, 5.947, 12.941], [4.016, 0.016, 13.034], [4.014, 2.058, 14.356], [4.014, 10.048, 14.392], [2.007, 7.994, 14.406], [6.019, 7.993, 14.408], [8.029, 1.979, 14.476], [4.013, 5.934, 14.493], [8.028, 5.935, 14.494], [8.028, 10.088, 14.502], [2.0, 3.953, 14.55], [6.033, 3.953, 14.553], [6.067, 0.03, 14.585], [1.964, 0.03, 14.587], [8.029, 8.003, 16.366], [4.015, 7.969, 16.395], [4.014, 3.889, 16.444], [2.031, 9.925, 16.431], [5.998, 9.926, 16.431], [8.03, 3.913, 16.467], [4.015, 0.078, 16.468], [2.007, 6.079, 16.444], [6.022, 6.078, 16.445], [8.028, 0.051, 16.509], [2.015, 1.993, 16.54], [6.013, 1.992, 16.541], [4.014, 1.993, 18.359], [8.028, 1.993, 18.36], [6.021, 8.008, 18.305], [2.006, 8.008, 18.304], [6.011, -0.007, 18.366], [2.018, -0.006, 18.365], [8.029, 6.047, 18.346], [4.014, 6.043, 18.348], [6.019, 3.982, 18.357], [2.01, 3.982, 18.357], [8.029, 9.966, 18.337], [4.014, 9.969, 18.346], [6.022, 9.98, 20.336], [2.006, 9.98, 20.335], [8.029, 3.98, 20.348], [4.014, 3.98, 20.348], [6.022, 6.039, 20.339], [2.006, 6.039, 20.338], [8.028, -0.005, 20.345], [4.014, -0.004, 20.353], [6.022, 1.989, 20.379], [2.006, 1.989, 20.378], [8.029, 8.011, 20.355], [4.013, 8.012, 20.357], [8.028, 1.986, 22.237], [4.014, 1.986, 22.239], [2.006, 8.009, 22.232], [6.021, 8.008, 22.231], [6.021, 0.03, 22.244], [2.004, 0.029, 22.241], [8.027, 6.054, 22.236], [4.013, 6.054, 22.236], [6.021, 3.947, 22.244], [2.006, 3.946, 22.242], [8.027, 9.967, 22.235], [4.014, 9.967, 22.236], [6.021, 1.99, 24.117], [2.006, 1.988, 24.116], [8.025, 8.011, 24.103], [4.015, 8.011, 24.102], [8.031, 0.011, 24.142], [4.011, 0.011, 24.141], [2.006, 6.026, 24.13], [6.021, 6.027, 24.132], [8.03, 3.966, 24.143], [4.011, 3.967, 24.143], [2.006, 9.996, 24.13], [6.021, 9.992, 24.134], [8.016, 9.988, 26.121], [4.025, 9.988, 26.121], [2.007, 3.978, 26.139], [6.021, 3.974, 26.134], [8.024, 6.032, 26.124], [4.017, 6.032, 26.125], [2.007, 0.014, 26.14], [6.021, 0.008, 26.126], [8.032, 1.993, 26.148], [4.009, 1.993, 26.148], [2.005, 8.005, 26.12], [6.02, 8.008, 26.149]]}, "structure_relaxed_in_r2scan": {"lattice_angstrom": [[8.029, 0.0, 0.0], [0.0, 12.044, 0.0], [-2.007, -2.019, 41.648]], "species": ["Ti", "Ti", "Pt", "Ti", "Pt", "Pt", "Pt", "Pt", "Pt", "Pt", "Pt", "Ti", "Pt", "Pt", "Pt", "Pt", "Pt", "Pt", "Pt", "Pt", "Pt", "Pt", "Pt", "Pt", "Al", "Al", "Al", "Al", "Al", "Al", "Al", "Pt", "As", "As", "As", "As", "As", "As", "Ga", "Ga", "Ga", "Ga", "Ga", "Ga", "As", "As", "As", "As", "As", "As", "Al", "Al", "Al", "Al", "Al", "Al", "As", "As", "As", "As", "As", "As", "Ga", "Ga", "Ga", "Ga", "Ga", "Ga", "As", "As", "As", "As", "As", "As", "Al", "Al", "Al", "Al", "Al", "Al", "As", "As", "As", "As", "As", "As", "Ga", "Ga", "Ga", "Ga", "Ga", "Ga", "As", "As", "As", "As", "As", "As", "Al", "Al", "Al", "Al", "Al", "Al", "As", "As", "As", "As", "As", "As", "Ga", "Ga", "Ga", "Ga", "Ga", "Ga", "As", "As", "As", "As", "As", "As", "Al", "Al", "Al", "Al", "Al", "Al", "Al", "Pt", "Pt", "Pt", "Pt", "Pt", "Pt", "Pt", "Pt", "Pt", "Pt", "Pt", "Pt", "Ti", "Ti", "Pt", "Pt", "Pt", "Pt", "Pt", "Pt", "Pt", "Pt", "Ti", "Ti", "Pt", "Pt", "Pt", "Pt", "Pt", "Pt", "Pt", "Pt", "Pt", "Pt", "Pt", "Pt", "Pt", "Pt", "Pt", "Pt", "Pt", "Pt", "Pt", "Pt", "Pt", "Pt", "Pt", "Pt", "Ti", "Ti", "Ti", "Ti", "Pt", "Pt", "Pt", "Pt", "Pt", "Pt", "Pt", "Pt", "Pt", "Pt", "Pt", "Pt", "Pt", "Pt", "Pt", "Pt", "Pt", "Pt", "Pt", "Pt", "Pt", "Pt", "Pt", "Pt", "Pt", "Pt", "Pt", "Pt", "Pt", "Pt", "Pt", "Pt"], "cartesian_positions_angstrom": [[6.022, 10.031, -13.753], [2.006, 10.031, -13.753], [4.013, 11.967, -13.726], [8.03, 4.005, -13.702], [1.977, 2.094, -13.684], [6.052, 2.094, -13.684], [6.026, 5.924, -13.678], [2.002, 5.924, -13.677], [4.014, 8.11, -13.679], [8.028, 8.065, -13.684], [8.029, 11.988, -13.666], [4.013, 4.013, -13.673], [4.015, 1.953, -11.854], [8.029, 6.02, -11.772], [4.015, 10.041, -11.776], [1.966, 12.006, -11.767], [6.061, 12.006, -11.765], [1.999, 8.005, -11.748], [6.029, 8.004, -11.749], [4.014, 6.066, -11.786], [8.028, 2.006, -11.715], [8.027, 10.002, -11.764], [6.042, 4.011, -11.614], [1.987, 4.01, -11.614], [4.014, 3.974, -10.242], [6.045, 6.09, -10.116], [1.983, 6.088, -10.118], [2.006, 9.975, -10.147], [6.022, 9.972, -10.146], [6.011, 1.925, -10.11], [2.018, 1.925, -10.111], [4.011, 0.085, -9.755], [8.029, 10.036, -8.613], [4.014, 6.028, -8.49], [0.0, 1.96, -8.606], [4.014, 9.82, -8.585], [-0.0, 6.054, -8.581], [4.017, 2.225, -8.41], [0.001, 4.007, -7.237], [0.0, 8.054, -7.177], [-0.0, 12.012, -7.163], [4.014, 11.878, -7.132], [4.014, 7.984, -6.95], [4.015, 4.173, -6.856], [6.024, -0.003, -5.709], [6.109, 4.02, -5.654], [6.073, 8.028, -5.659], [2.005, -0.003, -5.709], [1.921, 4.02, -5.653], [1.956, 8.027, -5.658], [6.022, 10.037, -4.256], [6.022, 2.007, -4.256], [6.022, 6.022, -4.256], [2.007, 10.037, -4.256], [2.007, 2.007, -4.256], [2.007, 6.022, -4.256], [0.0, 10.037, -2.844], [0.0, 2.007, -2.844], [0.0, 6.022, -2.844], [4.015, 10.037, -2.844], [4.015, 2.007, -2.844], [4.015, 6.022, -2.844], [0.0, 0.0, -1.422], [8.029, 4.015, -1.422], [8.029, 8.029, -1.422], [4.015, 12.044, -1.422], [4.015, 4.015, -1.422], [4.015, 8.029, -1.422], [6.022, 0.0, 0.0], [6.022, 4.015, 0.0], [6.022, 8.029, 0.0], [2.007, 0.0, 0.0], [2.007, 4.015, 0.0], [2.007, 8.029, 0.0], [6.022, 10.037, 1.411], [6.022, 2.007, 1.411], [6.022, 6.022, 1.411], [2.007, 10.037, 1.411], [2.007, 2.007, 1.411], [2.007, 6.022, 1.411], [0.0, 10.037, 2.822], [0.0, 2.007, 2.822], [0.0, 6.022, 2.822], [4.015, 10.037, 2.822], [4.015, 2.007, 2.822], [4.015, 6.022, 2.822], [0.0, 0.0, 4.245], [8.029, 4.015, 4.245], [8.029, 8.029, 4.245], [4.015, 12.044, 4.245], [4.015, 4.015, 4.245], [4.015, 8.029, 4.245], [6.022, -0.0, 5.672], [6.022, 4.02, 5.666], [6.022, 8.014, 5.663], [2.007, -0.001, 5.672], [2.007, 4.02, 5.666], [2.007, 8.014, 5.663], [2.009, 2.016, 7.085], [6.02, 2.016, 7.085], [2.008, 10.021, 7.074], [6.021, 10.021, 7.074], [2.014, 6.017, 7.108], [6.016, 6.017, 7.109], [4.014, 2.046, 8.506], [8.03, 2.052, 8.509], [4.015, 9.978, 8.482], [8.029, 9.983, 8.491], [8.03, 6.021, 8.511], [4.015, 6.012, 8.538], [4.015, 12.023, 9.812], [8.03, 12.031, 9.81], [8.03, 4.049, 9.987], [4.015, 4.02, 10.006], [0.002, 7.999, 9.981], [4.016, 8.013, 9.989], [2.005, 12.023, 11.304], [6.025, 12.024, 11.304], [6.032, 4.012, 11.417], [1.998, 4.012, 11.419], [6.028, 8.012, 11.384], [2.005, 8.012, 11.382], [1.897, 2.001, 12.903], [6.133, 2.002, 12.902], [1.923, 9.991, 12.916], [6.109, 9.992, 12.916], [2.006, 6.026, 12.941], [6.025, 6.024, 12.94], [4.015, 0.008, 13.083], [4.016, 2.067, 14.37], [4.014, 10.024, 14.434], [2.006, 8.005, 14.55], [6.021, 8.005, 14.547], [8.029, 1.991, 14.51], [4.014, 5.967, 14.507], [8.03, 5.976, 14.509], [8.03, 10.067, 14.524], [1.995, 3.985, 14.556], [6.035, 3.988, 14.556], [6.055, 0.012, 14.634], [1.975, 0.013, 14.633], [8.031, 8.003, 16.402], [4.014, 7.965, 16.433], [4.015, 3.882, 16.441], [2.031, 9.962, 16.476], [5.998, 9.961, 16.476], [8.03, 3.916, 16.469], [4.014, 0.083, 16.483], [2.008, 6.036, 16.474], [6.022, 6.037, 16.473], [8.03, 0.055, 16.515], [2.01, 2.004, 16.558], [6.02, 2.003, 16.557], [4.015, 2.0, 18.352], [8.03, 2.0, 18.35], [6.025, 8.003, 18.312], [2.005, 8.004, 18.312], [6.012, -0.01, 18.37], [2.018, -0.009, 18.373], [8.03, 6.055, 18.369], [4.014, 6.05, 18.371], [6.018, 3.995, 18.36], [2.012, 3.993, 18.364], [8.03, 9.964, 18.359], [4.014, 9.961, 18.374], [6.023, 9.972, 20.336], [2.006, 9.971, 20.338], [8.029, 3.976, 20.333], [4.015, 3.972, 20.337], [6.023, 6.046, 20.339], [2.007, 6.046, 20.341], [8.028, 0.001, 20.331], [4.016, 0.005, 20.337], [6.023, 1.988, 20.351], [2.006, 1.986, 20.355], [8.03, 8.012, 20.364], [4.014, 8.011, 20.365], [8.03, 1.985, 22.215], [4.014, 1.984, 22.217], [2.007, 8.013, 22.224], [6.022, 8.012, 22.221], [6.024, 0.039, 22.219], [2.005, 0.032, 22.22], [8.028, 6.046, 22.22], [4.015, 6.047, 22.22], [6.024, 3.936, 22.218], [2.006, 3.934, 22.221], [8.027, 9.973, 22.224], [4.017, 9.973, 22.225], [6.022, 1.991, 24.092], [2.008, 1.985, 24.095], [8.026, 8.009, 24.069], [4.017, 8.008, 24.071], [8.03, 0.012, 24.106], [4.014, 0.012, 24.105], [2.007, 6.027, 24.095], [6.021, 6.035, 24.099], [8.031, 3.964, 24.106], [4.013, 3.963, 24.105], [2.007, 9.987, 24.108], [6.022, 9.982, 24.107], [8.017, 9.984, 26.071], [4.027, 9.985, 26.071], [2.007, 3.982, 26.096], [6.022, 3.973, 26.083], [8.029, 6.034, 26.068], [4.014, 6.031, 26.067], [2.007, 0.011, 26.094], [6.022, 0.008, 26.075], [8.032, 1.992, 26.096], [4.012, 1.992, 26.096], [2.007, 8.0, 26.083], [6.021, 8.004, 26.119]]}}], "notes_on_the_results": {"notes": ["in 2 of its 3 cells the two crystals have mixed, so the interface isn't abrupt: the barrier there is that of the mixed layer found, and not of the contact's own crystal and face, and the interface energy includes the heat of that reaction, as far as this thin cell and short search let it go", "the search could add or remove atoms at the chemical potentials given, as if from a reservoir, and the interface energy includes what that gained; had the two crystals been their only source, with pure elements left over or the alloy's proportions shifted, the same cells would give 0.33 J/m², or less if those elements reacted in turn", "along (001) this ordered alloy is a stack of pure planes, and the search tried only three of each face's four endings, so which parent compound's layer meets the contact, and a surplus of up to a plane, may come from that limit or from only a slight preference"]}, "run_times": ["structure search with the learned potential PET-MAD, 3 runs (124 to 213 atoms): 799 to 918 s each on 16 vCPUs (AMD EPYC, Intel Xeon).", "r²SCAN relaxation in our DFT code, 2 runs (124 to 138 atoms): 182 to 209 s each on 16 vCPUs (AMD EPYC, Intel Xeon).", "r²SCAN single point in our DFT code (138 atoms): 1,523 s on 16 vCPUs (Intel Xeon).", "r²SCAN single point in our DFT code (124 atoms): 246 s on 16 vCPUs (AMD EPYC).", "r²SCAN relaxation in our DFT code (213 atoms): 279 s on 60 vCPUs (Intel Xeon).", "r²SCAN single point in our DFT code (213 atoms): 169 s on 60 vCPUs (Intel Xeon)."]}